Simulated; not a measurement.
{"formula": "AgCrHfS4", "space_group": "Imma", "property": "Bader charges", "method": {"name": "r²SCAN, with Bader's analysis of the density", "program": "our DFT code", "known_error": "In our tests on over 100 crystals, our DFT code's and VASP's mean charges of an element differed by 0.01 e in the median, and by about 0.3 e at most, in perchlorates, where our DFT code's match a calculation with all the electrons."}, "notes": ["Sites are numbered by element in the order of the structure's list, and are given only where an element's atoms differ by 0.05 e or more.", "A Bader charge is not an oxidation state: in a salt it's usually smaller, and in an alloy it also counts how the atoms share the space.", "Our own script averages the atoms' charges, and gives any maximum of the density on a bond between two like atoms of a non-metal or metalloid to those atoms.", "The values leave out spin–orbit coupling.", "The remaining notes are on the crystal's structure and ground state.", "r²SCAN can choose the wrong magnetic order, or give one to a crystal that really has none."], "caution": "The crystal's structure or ground state is in some doubt; see the notes after the results.", "values": {"mean_charges_e": {"Ag": 0.48, "Cr": 1.42, "Hf": 2.27, "S": -1.04}, "charges_of_unlike_sites_e": {"S1": -1.01, "S2": -1.08}, "mean_basin_volumes_Å3": {"Ag": 21.3, "Cr": 10.1, "Hf": 12.3, "S": 24.8}}, "structure": {"cell": {"a": 7.363, "b": 7.47, "c": 10.381}, "sites": [["Ag", "4e", 0, 0.25, 0.6371], ["Cr", "4c", 0.25, 0.25, 0.25], ["Hf", "4a", 0, 0, 0], ["S", "8h", 0, 0.0348, 0.2436], ["S", "8i", 0.2352, 0.25, 0.0132]], "relaxed_in": "r²SCAN", "starting_structure": "a calculated one from the Materials Project"}, "ground_state": {"method": "r²SCAN", "program": "our DFT code", "energy_above_hull_meV_per_atom": 3, "magnetic_order": "antiferromagnetic"}, "notes_on_the_results": {"notes": ["The remaining notes are on the crystal's structure and ground state.", "Learned potentials relaxed some other structures of this formula and put them higher, and DFT didn't calculate them, so one may still be lower.", "Without a U, the gap in r²SCAN of a compound with moments on an open d shell can be several times too narrow."]}, "run_times": {"this_property": ["Our DFT code, r²SCAN single point with Bader charges (28 atoms, 64 k-points, spin-polarised): 43 s on 16 vCPUs (AMD EPYC)."]}}